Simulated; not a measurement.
{"formula": "IrP3", "space_group": "Im-3", "property": "vacancy", "of": {"defect": "Ir vacancy", "charge": 0}, "method": {"name": "r²SCAN supercell, relaxed in a fixed cell", "program": "dft", "known_error": "In 25 pure metals the vacancy's energy was 0.3 eV from the measured one on average and up to 1.1 eV off, and five vacancies other than O's in compounds with a gap were 0.2 to 1.1 eV too low; no alloy or metallic compound was checked, and of magnetic compounds only two oxides, whose O vacancies were 0.3 and 0.9 eV too high."}, "notes": ["Only the neutral defect was calculated, though in a crystal with a gap a charged one may cost less.", "The values leave out spin–orbit coupling."], "caution": "The crystal's structure or ground state is in some doubt; see the notes after the results.", "values": {"formation_energy_with_its_atom_put_in_its_element_eV": null, "element_as": null, "change_of_net_moment_muB": null}, "structure": {"cell": {"a": 8.043}, "sites": [["Ir", "8c", 0.25, 0.25, 0.25], ["P", "24g", 0, 0.1392, 0.3542]], "relaxed_in": "r²SCAN", "starting_structure": "a calculated one from the Materials Project"}, "ground_state": {"method": "r²SCAN", "program": "dft", "energy_above_hull_meV_per_atom": 0, "magnetic_order": "none"}, "notes_on_the_results": {"notes": ["Its energy isn't settled. The electrons or holes that it frees crowd the bands of so small a supercell, which can make its energy far too high. In a supercell of 64 atoms that repeats every 11.4 Å, the calculation gave 4.49 eV for the vacancy, against fcc Ir (space group Fm-3m). That is after 2.05 eV was taken off, by an estimate, for electrons or holes that crowd the bands. A lone vacancy's energy in this crystal may be very different, so nothing here counts as a value. A learned potential (PET-OMat) gave DFT its first guess. Six further starting structures for DFT had a new bond or two between the vacancy's anions, or one anion moved into the empty site. Those gave no clearly lower form.", "The remaining notes are on the crystal's structure and ground state.", "In r²SCAN, a gap as narrow as this crystal's is often half the real one, or less."]}, "run_times": {"this_property": ["The learned potential PET-OMat, relaxations of a supercell with a vacancy (63 atoms, 1 defect position): 25 s on 16 vCPUs (Intel Xeon).", "r²SCAN relaxation in a fixed cell, 15 runs (2×2×2 k-mesh): from 14 s (64 atoms, 4 steps) to 74 s (63 atoms, spin-polarised, 8 steps) on 16 vCPUs (AMD EPYC), summing to 9.1 min.", "r²SCAN single point, 15 runs (63 atoms): from 15 s to 48 s (both of those: 2×2×2 k-mesh, spin-polarised) on 16 vCPUs, summing to 7.5 min.", "r²SCAN single point, 3 runs: from 6 s (16 atoms, 32 k-points) to 26 s (63 atoms, 2×2×2 k-mesh) on 4 vCPUs (AMD EPYC), summing to 44 s.", "Together these used 4.6 vCPU-hours.", "Its runs, timed or not, include those on the perfect crystal, but not any shared ones behind its element's energy."]}}